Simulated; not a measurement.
{"material": "amorphous SiO₂/largely crystalline HfO₂ with an oxide layer of 75% Ti and 25% Be", "family": "dipole layers between amorphous silica and largely crystalline hafnia", "design": {"dopant": "Ti", "codopant": "Be", "share": 25}, "added_cations_1e14_per_cm2": {"Be": 1.81, "Ti": 5.44}, "method": "Learned potentials made this structure. NEP89 quenched the two films, and PET-MAD relaxed them, and then, with every mass set to 25 u, melted the middle of the stack at 5000 K, held it at 3200 K for 4.5 ps, cooled it to 1400 K in 9 ps and then to 100 K, and relaxed it. r²SCAN at 500 eV (PAW, Γ point, dipole correction) then relaxed it for up to 12 steps, towards 0.12 eV/Å. Atoms tagged 0 stayed where the potentials put them, and those tagged 2 moved as one body. The undoped stacks' and crystalline oxides' values were calculated beforehand in the DFT code, with the same PAW files. A threshold shift is the vacuum step of a blank, which is the same stack with a layer of HfO₂, less this stack's.", "check_against_measurements": "This method missed its check: for six elements, differences between mean shifts were 0.32 V off, where 0.25 was allowed and predicting no change gives 0.44. That supports a large change's direction, and not its size. The other quantities are unchecked. No measured shift was compared for Be. Measured with Ti alone, in other stacks: about +0.25 V for 1 nm of its oxide (Maeng et al., Applied Physics Letters 96, 082905, 2010).", "limits": "There is no silicon channel, gate metal or fixed charge, and the layer was put at the interface by hand. The potentials have no explicit long-range electrostatics. PET-MAD's energies favour large dipoles more than r²SCAN's do, so it probably exaggerates differences between layers. The slab's free faces can set its gap. The melt's height is fixed by an assumed volume for each oxide, which the added thickness mostly repeats.", "note": "This is one small glass. Its step scatters from glass to glass by 0.6 to 1.2 V, depending on the layer, so only the mean of many is a prediction. A state's shares are as the DFT code divides it among the atoms, and another division would give other shares.", "zero_of_the_shifts": "The blank only adds HfO₂ to HfO₂, which should shift nothing, yet its vacuum step lies 0.26 ± 0.05 V from that of the stack with no layer, for an unknown cause. So the zero of these shifts is unsure by about that much, and those from the blank were mostly more negative than the measured ones. This layer's mean shift is negative from the blank and positive from the stack with no layer, so the calculation doesn't show which way it moves a threshold.", "threshold_shift_of_all_cells_V": {"mean": -0.066, "standard_error": 0.066, "cells": 126, "mean_from_the_stack_with_no_layer": 0.199}, "r2SCAN": {"vacuum_step_hafnia_less_silica_eV": -1.316, "slab_gap_eV": 2.888, "highest_filled_state_shares": {"Si": 0.0, "O": 0.95, "Hf": 0.05, "Ti": 0.0, "Be": 0.0}, "lowest_empty_state_shares": {"Si": 0.01, "O": 0.17, "Hf": 0.01, "Ti": 0.8, "Be": 0.01}, "threshold_shift_V": -0.31, "largest_force_left_eV_per_angstrom": 0.073, "dopants": {"Be": {"effective_coordination_number": 2.85, "oxygen_bond_angstrom": 1.564, "share_of_its_oxygens_on_Si": 0.8, "share_of_its_oxygens_on_Hf": 0.0}, "Ti": {"effective_coordination_number": 4.78, "oxygen_bond_angstrom": 1.914, "share_of_its_oxygens_on_Si": 0.15, "share_of_its_oxygens_on_Hf": 0.78}}, "Si_O_Si_bridges": 42, "oxygens_on_one_Si": 12, "O_O_bonds": 0}, "structure_from_the_learned_potentials": {"cell_angstrom": [10.5, 10.5, 29.0], "elements": "Si Si O O Si O O Si O Si Si Si O O O O Si Si O O O O Si O O O O O Si O Si O O O O O Si O Si O Si O O O O O O O O O Si O Si Si Si Si O Si O O O O O Si Si O O O O O O Si O O O O O O Hf O O O O O Hf O O Hf O Hf O O Hf O O O Hf Hf O Hf Hf O O Hf O O O O Hf Hf O Hf Hf Hf O O O O Hf O O O O O O O Hf O Hf Hf O O Hf O O O O Hf Hf Hf O Hf O O O Ti O O O Ti Ti O O O Ti O Ti O Be O O O Ti Be O O", "tags": "1001111011100101110100101010010110101001110001111110100011100001001110101122122121122222211111211212222112122221212111122211111121222121212111221111111111111111111111", "positions_angstrom": [[7.478, 1.857, 14.654], [10.06, 7.42, 6.462], [2.42, 7.739, 7.6], [3.418, 8.132, 9.973], [1.977, 2.635, 15.523], [0.645, 3.345, 9.67], [6.155, 5.884, 10.108], [6.4, 3.985, 7.008], [5.703, 10.214, 10.777], [4.502, 1.425, 14.278], [9.02, 1.084, 11.945], [7.18, 6.887, 6.156], [9.618, 8.591, 7.514], [3.269, 2.436, 14.558], [2.889, 2.609, 8.524], [0.6, 9.527, 9.88], [1.033, 2.629, 11.085], [7.39, 4.817, 9.748], [6.654, 5.325, 6.066], [0.934, 6.007, 10.301], [2.307, 5.9, 5.805], [6.117, 7.909, 5.425], [5.408, 4.723, 11.053], [0.992, 3.598, 6.998], [4.062, 4.274, 10.198], [8.722, 7.001, 5.596], [9.624, 7.694, 11.203], [6.251, 1.048, 8.572], [8.091, 9.01, 7.879], [8.266, 3.116, 15.234], [3.432, 8.661, 8.451], [1.861, 1.226, 10.724], [9.149, 8.189, 14.926], [0.709, 1.144, 8.446], [6.687, 3.696, 10.774], [4.889, 4.062, 7.578], [10.012, 6.117, 11.002], [2.571, 5.163, 8.279], [4.986, 8.916, 6.05], [1.533, 8.553, 12.003], [1.581, 0.213, 9.412], [2.601, 5.293, 14.168], [0.806, 8.001, 5.558], [0.138, 6.085, 7.223], [6.625, 2.439, 6.427], [4.518, 0.804, 12.778], [7.998, 1.141, 10.69], [8.151, 1.35, 13.266], [10.164, 2.223, 11.842], [8.82, 5.372, 10.195], [2.966, 7.946, 11.516], [2.778, 10.134, 8.443], [0.105, 8.969, 11.317], [1.266, 2.675, 8.333], [3.678, 4.028, 8.644], [6.469, 0.862, 6.947], [2.951, 6.338, 11.836], [5.202, 9.909, 12.284], [4.974, 4.95, 12.562], [7.447, 4.266, 8.208], [7.717, 10.283, 6.891], [4.834, 8.659, 7.656], [3.55, 8.438, 5.363], [6.911, 0.269, 9.86], [1.484, 5.181, 7.053], [7.299, 7.582, 7.641], [1.744, 3.87, 11.918], [7.789, 9.489, 9.372], [0.651, 3.095, 14.602], [5.354, 0.035, 6.023], [4.116, 8.7, 12.369], [2.321, 7.546, 5.986], [5.209, 7.943, 19.748], [5.272, 2.241, 17.905], [3.694, 4.377, 23.585], [6.14, 7.872, 23.633], [7.662, 2.392, 18.034], [6.46, 6.12, 21.821], [7.576, 0.872, 22.101], [6.309, 8.319, 16.106], [3.739, 6.116, 21.625], [2.596, 0.677, 19.85], [4.369, 0.113, 15.225], [8.993, 9.619, 21.624], [7.577, 4.371, 22.107], [8.947, 7.872, 23.582], [3.693, 0.872, 23.576], [2.328, 7.869, 22.103], [6.135, 0.867, 23.626], [6.3, 4.132, 17.864], [5.205, 0.776, 19.897], [10.22, 0.966, 19.673], [9.379, 9.502, 19.526], [10.25, 5.502, 15.099], [8.941, 0.874, 23.577], [8.229, 4.811, 17.434], [4.171, 6.14, 19.536], [10.241, 6.119, 23.21], [0.498, 9.634, 18.235], [2.328, 4.371, 22.107], [4.993, 9.618, 23.204], [6.458, 2.622, 21.819], [1.213, 9.62, 21.823], [9.648, 3.96, 16.334], [0.105, 5.57, 17.675], [6.139, 4.367, 23.637], [10.434, 4.338, 19.757], [8.987, 2.625, 21.625], [4.99, 6.118, 23.212], [2.325, 0.872, 22.105], [3.738, 2.628, 21.626], [9.158, 5.957, 19.244], [7.58, 7.869, 22.106], [4.069, 2.459, 19.545], [1.209, 6.119, 21.816], [7.588, 0.54, 15.612], [5.053, 4.245, 19.531], [10.41, 2.738, 17.78], [9.064, 2.686, 19.508], [8.945, 4.377, 23.582], [3.741, 9.617, 21.62], [1.208, 2.62, 21.815], [2.645, 7.862, 19.919], [7.944, 7.814, 19.94], [2.55, 4.683, 20.011], [2.818, 6.052, 17.931], [1.213, 1.063, 18.275], [9.766, 10.134, 12.092], [10.24, 9.619, 23.212], [6.755, 8.041, 18.247], [0.89, 7.868, 23.632], [0.884, 0.872, 23.634], [4.99, 2.62, 23.212], [7.822, 4.398, 19.928], [0.888, 4.368, 23.633], [5.427, 9.74, 17.945], [3.697, 7.87, 23.575], [4.023, 9.574, 19.549], [10.239, 2.62, 23.21], [4.332, 9.008, 16.285], [7.912, 9.859, 18.199], [7.501, 9.238, 14.846], [6.464, 9.618, 21.813], [8.987, 6.122, 21.624], [4.881, 4.629, 16.403], [0.857, 4.745, 13.701], [1.675, 1.282, 16.318], [2.38, 2.741, 18.529], [0.001, 7.628, 19.515], [1.439, 7.989, 18.333], [9.9, 7.087, 16.162], [3.791, 7.235, 15.636], [2.047, 4.026, 16.444], [7.742, 0.996, 20.05], [6.629, 0.874, 18.548], [0.997, 7.745, 16.542], [1.447, 4.414, 18.544], [8.647, 7.321, 17.549], [3.643, 5.511, 12.987], [6.443, 9.43, 13.213], [2.965, 9.211, 17.783], [5.922, 6.178, 18.222], [3.395, 5.51, 16.098], [2.018, 5.287, 11.048], [5.902, 2.21, 14.501], [10.2, 5.448, 12.498]]}, "structure_after_r2SCAN": {"cell_angstrom": [10.5, 10.5, 29.0], "elements": "Si Si O O Si O O Si O Si Si Si O O O O Si Si O O O O Si O O O O O Si O Si O O O O O Si O Si O Si O O O O O O O O O Si O Si Si Si Si O Si O O O O O Si Si O O O O O O Si O O O O O O Hf O O O O O Hf O O Hf O Hf O O Hf O O O Hf Hf O Hf Hf O O Hf O O O O Hf Hf O Hf Hf Hf O O O O Hf O O O O O O O Hf O Hf Hf O O Hf O O O O Hf Hf Hf O Hf O O O Ti O O O Ti Ti O O O Ti O Ti O Be O O O Ti Be O O", "tags": "1001111011100101110100101010010110101001110001111110100011100001001110101122122121122222211111211212222112122221212111122211111121222121212111221111111111111111111111", "positions_angstrom": [[7.612, 1.632, 14.715], [10.06, 7.42, 6.462], [2.42, 7.739, 7.6], [3.428, 8.095, 9.961], [2.093, 2.45, 15.536], [0.649, 3.308, 9.689], [6.205, 5.852, 10.148], [6.4, 3.985, 7.008], [5.755, 10.166, 10.788], [4.634, 1.24, 14.364], [9.054, 1.013, 11.934], [7.18, 6.887, 6.156], [9.618, 8.591, 7.514], [3.409, 2.268, 14.609], [2.889, 2.609, 8.524], [0.611, 9.484, 9.858], [1.055, 2.572, 11.088], [7.415, 4.77, 9.765], [6.654, 5.325, 6.066], [0.976, 5.908, 10.323], [2.307, 5.9, 5.805], [6.117, 7.909, 5.425], [5.433, 4.676, 11.052], [0.992, 3.598, 6.998], [4.065, 4.285, 10.195], [8.722, 7.001, 5.596], [9.689, 7.609, 11.204], [6.251, 1.048, 8.572], [8.091, 9.01, 7.879], [8.424, 2.86, 15.331], [3.432, 8.661, 8.451], [1.88, 1.179, 10.716], [9.286, 7.942, 14.948], [0.709, 1.144, 8.446], [6.678, 3.626, 10.734], [4.889, 4.062, 7.578], [10.064, 6.023, 11.039], [2.571, 5.163, 8.279], [4.986, 8.916, 6.05], [1.583, 8.52, 11.986], [1.572, 0.192, 9.4], [2.668, 5.15, 14.18], [0.806, 8.001, 5.558], [0.138, 6.085, 7.223], [6.625, 2.439, 6.427], [4.663, 0.675, 12.85], [8.041, 1.116, 10.674], [8.178, 1.26, 13.248], [10.198, 2.158, 11.858], [8.852, 5.274, 10.253], [3.01, 7.893, 11.511], [2.778, 10.134, 8.443], [0.146, 8.904, 11.298], [1.266, 2.675, 8.333], [3.678, 4.028, 8.644], [6.469, 0.862, 6.947], [2.984, 6.29, 11.866], [5.309, 9.788, 12.297], [5.015, 4.888, 12.568], [7.447, 4.266, 8.208], [7.717, 10.283, 6.891], [4.834, 8.659, 7.656], [3.55, 8.438, 5.363], [6.931, 0.26, 9.859], [1.484, 5.181, 7.053], [7.299, 7.582, 7.641], [1.804, 3.786, 11.919], [7.804, 9.48, 9.369], [0.786, 2.918, 14.603], [5.354, 0.035, 6.023], [4.186, 8.612, 12.355], [2.321, 7.546, 5.986], [5.395, 7.737, 19.781], [5.44, 2.034, 17.957], [3.901, 4.167, 23.633], [6.347, 7.661, 23.681], [7.834, 2.169, 18.094], [6.666, 5.909, 21.869], [7.783, 0.661, 22.149], [6.467, 8.121, 16.125], [3.946, 5.906, 21.672], [2.792, 0.478, 19.885], [4.462, -0.09, 15.278], [9.2, 9.409, 21.672], [7.784, 4.16, 22.155], [9.154, 7.661, 23.63], [3.9, 0.662, 23.624], [2.535, 7.658, 22.15], [6.342, 0.656, 23.674], [6.459, 3.926, 17.893], [5.396, 0.572, 19.956], [10.419, 0.772, 19.712], [9.555, 9.312, 19.576], [10.352, 5.289, 15.152], [9.148, 0.663, 23.625], [8.404, 4.581, 17.5], [4.355, 5.929, 19.578], [10.448, 5.909, 23.258], [0.68, 9.43, 18.298], [2.535, 4.16, 22.155], [5.2, 9.407, 23.252], [6.665, 2.411, 21.866], [1.42, 9.41, 21.871], [9.806, 3.742, 16.392], [0.28, 5.364, 17.728], [6.346, 4.156, 23.684], [10.629, 4.132, 19.82], [9.194, 2.414, 21.672], [5.197, 5.908, 23.26], [2.532, 0.661, 22.153], [3.945, 2.417, 21.674], [9.34, 5.755, 19.306], [7.786, 7.659, 22.154], [4.244, 2.261, 19.591], [1.416, 5.908, 21.863], [7.792, 0.265, 15.586], [5.248, 4.038, 19.573], [10.594, 2.556, 17.851], [9.246, 2.483, 19.558], [9.152, 4.167, 23.63], [3.948, 9.407, 21.668], [1.415, 2.41, 21.863], [2.831, 7.648, 19.96], [8.132, 7.601, 19.978], [2.754, 4.45, 20.051], [2.99, 5.825, 17.973], [1.394, 0.864, 18.311], [9.793, 10.059, 12.071], [10.447, 9.408, 23.26], [6.933, 7.828, 18.281], [1.097, 7.657, 23.68], [1.091, 0.661, 23.682], [5.197, 2.409, 23.259], [8.02, 4.193, 19.989], [1.095, 4.157, 23.68], [5.6, 9.536, 17.98], [3.904, 7.66, 23.623], [4.211, 9.369, 19.594], [10.446, 2.41, 23.257], [4.492, 8.806, 16.326], [8.095, 9.642, 18.243], [7.637, 8.98, 14.817], [6.671, 9.408, 21.861], [9.194, 5.911, 21.672], [5.017, 4.423, 16.443], [0.939, 4.6, 13.716], [1.777, 1.101, 16.337], [2.572, 2.531, 18.546], [0.178, 7.426, 19.563], [1.611, 7.789, 18.381], [10.052, 6.878, 16.207], [3.948, 7.028, 15.681], [2.162, 3.831, 16.467], [7.953, 0.764, 20.095], [6.803, 0.659, 18.608], [1.153, 7.536, 16.59], [1.611, 4.2, 18.586], [8.808, 7.092, 17.592], [3.69, 5.452, 13.004], [6.545, 9.251, 13.205], [3.139, 9.003, 17.829], [6.093, 5.967, 18.25], [3.535, 5.311, 16.142], [2.072, 5.217, 11.077], [6.032, 1.994, 14.668], [10.272, 5.375, 12.546]]}, "run_times": ["melt and quench of 2 cells with the learned potential PET-MAD, 64 runs (166 atoms): 2,324 to 5,666 s each on 4 vCPUs (AMD EPYC, Intel Xeon).", "r²SCAN relaxation, 128 runs (166 atoms): 115 to 806 s each on 16 vCPUs (AMD EPYC, Intel Xeon).", "HSE06 single point, 4 runs (166 atoms): 637 to 804 s each on 16 vCPUs (AMD EPYC, Intel Xeon)."]}